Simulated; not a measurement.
{"formula": "InTe", "space_group": "P-6m2", "property": "electric field gradients and quadrupole couplings", "method": {"name": "r²SCAN+rVV10", "program": "dft", "known_error": "In our tests on 74 crystals, 83 quadrupole couplings of various elements lay typically 10% from the measured ones, and within 25% four times in five, though small ones can be far off."}, "notes": ["The gradients are for atoms at rest. Vzz is the tensor's principal value of largest size. A coupling is the size of eQVzz/h, for the isotope's tabulated quadrupole moment Q (Stone, IAEA, INDC(NDS)-0833, 2021). A site's number counts its element's sites in the structure's order.", "Spin–orbit coupling is left out, which can move the gradients at and beside In and Te. In our tests it moved some heavy elements' by next to nothing, and Bi's in Bi₂Se₃ by over half.", "The remaining notes are on the crystal's structure and ground state.", "Without spin–orbit coupling, a narrow gap in r²SCAN+rVV10 of a compound of Sb, Te, Hg or Tl can be too wide as well as too narrow."], "values": {"sites": {"In1": {"Vzz_1e21_V_per_m2": -11.7, "asymmetry": 0.0, "Vzz_axis": "along c (towards a neighbouring In)", "isotope": "115In", "quadrupole_coupling_size_MHz": 218, "highest_NQR_line_MHz": 36.4}, "In2": {"Vzz_1e21_V_per_m2": -11.7, "asymmetry": 0.0, "Vzz_axis": "along c (towards a neighbouring In)", "isotope": "115In", "quadrupole_coupling_size_MHz": 219, "highest_NQR_line_MHz": 36.4}, "Te1": {"Vzz_1e21_V_per_m2": -11.7, "asymmetry": 0.0}, "Te2": {"Vzz_1e21_V_per_m2": -11.4, "asymmetry": 0.0}}}, "structure": {"cell": {"a": 4.312, "c": 17.774}, "sites": [["In", "2g", 0, 0, 0.0782], ["In", "2h", "1/3", "2/3", 0.4218], ["Te", "2g", 0, 0, 0.3443], ["Te", "2i", "2/3", "1/3", 0.1558]], "relaxed_in": "r²SCAN+rVV10", "starting_structure": "a guess, made by putting other elements into another crystal's structure, and relaxing or resizing it with learned potentials"}, "ground_state": {"method": "r²SCAN+rVV10", "program": "dft", "energy_above_hull_meV_per_atom": 0, "magnetic_order": "none"}, "notes_on_the_results": {"notes": ["By Löwdin's projections, In1's p orbital along the axis of Vzz holds 0.73 electrons, and the two across it 0.53 each on average; In2's p orbital along the axis of Vzz holds 0.73 electrons, and the two across it 0.53 each on average. These counts move charge from anions to cations, so they compare only between sites with like neighbours, and to about 0.03 electron. In our tests an imbalance of under 0.2 electron followed the gradient poorly."]}, "run_times": {"this_property": ["r²SCAN+rVV10 single point with electric field gradients (8 atoms, 243 k-points): 20 s on 4 vCPUs (AMD EPYC).", "r²SCAN+rVV10 single point (8 atoms, 243 k-points): 30 s on 4 vCPUs (AMD EPYC).", "Together these used 3.3 vCPU-minutes."]}}